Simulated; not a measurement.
{"formula": "CaAu2Si2", "space_group": "I4/mmm", "property": "electron–phonon coupling and superconductivity", "method": {"name": "Harmonic phonons and their coupling to the electrons by linear response in PBEsol, with spin–orbit coupling, and then the isotropic Eliashberg equations, with an assumed μ* of 0.13, the conventional value (arXiv:cond-mat/9604124), which we take at the phonons' root mean square energy", "program": "dft", "known_error": "In our tests on 11 heavy superconductors it gave 0.4 to 3.4 times the measured transition temperatures, and typically 0.8 times."}, "notes": ["The mesh of phonons stands for a supercell 12 Å wide. The electrons' smearing of 0.4 eV, with which the phonons were calculated, can hide a weak charge-density wave. For the sums over the Fermi surface, the phonons and their coupling were interpolated onto a much denser mesh.", "A transition temperature of zero means that none was found down to 0.1 K.", "Our own script gets the gap at 0 K, which is Δ and not 2Δ, from the isotropic transition by Mitrović's fit, the coherence length from that gap, and the penetration depth from λ and the plasma energy, as means over directions for a crystal without defects.", "It's in PBEsol since the DFT code's linear response in r²SCAN doesn't take spin–orbit coupling."], "caution": "Some of these results are doubtful; see the notes after them.", "values": {"electron_phonon_coupling_lambda": 0.38, "lambda_by_the_element_that_moves": {"Ca": 0.03, "Au": 0.23, "Si": 0.11}, "three_lowest_branches_share_of_lambda_percent": 34, "most_strongly_coupled_share_of_the_zone_that_gives_half_of_lambda_percent": 45, "superconducting_temperature_K": 0.14, "superconducting_temperature_at_other_mu_star_K": {"0.10": 0.36, "0.16": 0}, "superconducting_temperature_anisotropic_K": 0.2, "superconducting_temperature_by_mcmillans_formula_K": 0.18, "superconducting_temperature_by_allen_and_dynes_formula_K": 0.18, "superconducting_gap_meV": 0.022, "london_penetration_depth_nm": 43, "coherence_length_nm": 6100, "sommerfeld_coefficient_with_phonon_enhancement_mJ_per_K2_per_mol_of_formula_units": 4.4, "states_of_both_spins_at_fermi_level_per_eV_per_atom": 0.27, "plasma_energy_eV": 5.5, "root_mean_square_fermi_speed_1e6_m_per_s": 0.88, "coupling_weighted_logarithmic_mean_phonon_energy_meV": 12, "coupling_weighted_root_mean_square_phonon_energy_meV": 20, "lambda_times_mean_square_phonon_energy_meV2": 160, "phonon_energy_below_which_half_of_lambda_lies_meV": 8.2, "highest_phonon_energy_meV": 56}, "structure": {"cell": {"a": 4.329, "c": 10.056}, "sites": [["Ca", "2a", 0, 0, 0], ["Au", "4d", 0, 0.5, 0.25], ["Si", "4e", 0, 0, 0.3851]], "relaxed_in": "r²SCAN", "starting_structure": "a calculated one from the Materials Project"}, "ground_state": {"method": "r²SCAN", "program": "dft", "energy_above_hull_meV_per_atom": 0, "magnetic_order": "none"}, "notes_on_the_results": {"notes": ["The values aren't for the structure given, but for the one to which it relaxes again in PBEsol without spin–orbit coupling, where its volume is 1.6% smaller.", "The anisotropic transition temperature is from equations that let the gap vary over the Fermi surface, and follow the density of states away from the Fermi level. At a quarter of that temperature, the middle 90% of the states at the Fermi level have gaps of 0.017 to 0.038 meV, a spread of 77% of their mean. With a transition under 1 K, that spread is unsure, and isn't among the values.", "With an eighth of the points on the mesh for the Fermi surface, λ comes out 11% higher, and the transition 0.2 K higher. That is usually mostly the coarser mesh's own error, and no error bar. The full mesh's density of states is within 3% of the converged one. The phonons' own mesh wasn't refined. At q = (0.5, 0, 0.5) in the reciprocal axes of the cell that is given, where a distortion would double the primitive cell, the phonons are merely interpolated, so an instability there could be missed."]}, "run_times": {"this_property": ["PBEsol single point, 2 runs (5 atoms): 4 s (128 k-points) and 6 s (972 k-points) on 4 vCPUs (AMD EPYC).", "PBEsol relaxation (5 atoms, 400 k-points, 5 steps): 7 s on 4 vCPUs (AMD EPYC).", "PBEsol+SOC DFPT electron–phonon coupling with its ground state, Boltzmann resistivity and Eliashberg equations (5 atoms, 432 k-points, 16-point q-mesh, 8,192-point fine k- and q-mesh): 90 min on 60 vCPUs (Intel Xeon).", "Together these used 90 vCPU-hours."]}}